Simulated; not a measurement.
{"formula": "BaAcBS4", "space_group": "P2_1/m", "property": "orbital make-up of the electronic states", "method": {"name": "r²SCAN, with Löwdin's projections of the states", "program": "our DFT code", "known_error": "In our tests on 61 crystals, our DFT code and VASP agreed within 0.05 eV on a centre and 1 point on a share nine times in ten, but another choice of orbitals often changes a share by 10 to 60% of itself, and typically moves a centre by 0.1 eV, or by 0.3 for an early metal's d and 0.7 for a metal's p."}, "notes": ["Our DFT code projects the states on free atoms' orbitals, made orthogonal by Löwdin's method, and our own script averages over energy, so counts and shares are approximate.", "A shell's centre is the mean energy of the middle 80% of its filled states, over all its element's atoms, and its marks are the means around their 10% and 90% points. Its count includes its share of the bonds, so a formally empty shell has one too.", "Energies are from the valence-band top, and states are counted down to −12 eV, or −17 for Ba 5p, Ac 6d, B 2p and S 3p. A shell may have gaps between its marks, so its centre is a mean and needn't be a level. Weight in a distant band can pull a mark far out, and the centre too.", "The shares of the highest filled and the lowest empty state are means over any states that are degenerate with them. Those within 0.3 eV can differ, since a flatter band nearby can outweigh that state.", "The rest of the states lies in shells that aren't named, such as most elements' outer s, or in no orbital, as between the atoms. Most metals' empty p shells aren't projected on, so their neighbours' counts and shares take in part of that weight.", "The empty d shell of Ba is projected on for the shares, and not for the counts.", "The d shells of Ba and Ac are wide enough to take in part of the neighbours' states, so their weight in the filled states can be too high.", "The f shell of Ac is empty in the free atom, so its count is mixed in from other states, and its weight in the filled states depends much on the projection.", "r²SCAN puts the empty f levels of Ac too low, so their share of the lowest empty states can be too high.", "These states are calculated without spin–orbit coupling, which would split Ba 5p.", "The remaining notes are on the crystal's structure and ground state.", "The gap in r²SCAN is typically 20 to 30% too narrow, by our tests."], "structure": {"cell": {"a": 6.27, "b": 6.53, "c": 8.736, "beta": 108.28}, "sites": [["Ba", "2e", 0.203, 0.25, 0.4242], ["Ac", "2e", 0.2798, 0.25, 0.9561], ["B", "2e", 0.6933, 0.25, 0.7912], ["S", "2e", 0.8425, 0.25, 0.0316], ["S", "2e", 0.8933, 0.25, 0.6594], ["S", "4f", 0.496, 0.5102, 0.2562]], "relaxed_in": "r²SCAN", "starting_structure": "a calculated one from the Alexandria database"}, "values": {"filled_shells": {"Ba 5p": {"electrons_per_atom": 6.0, "centre_eV": -12.3, "lower_mark_eV": -12.9, "upper_mark_eV": -11.4}, "Ac 6d": {"electrons_per_atom": 1.8, "centre_eV": null, "lower_mark_eV": null, "upper_mark_eV": -0.9}, "Ac 5f": {"electrons_per_atom": 0.5, "centre_eV": -2.68, "lower_mark_eV": -10.3, "upper_mark_eV": -0.5}, "B 2p": {"electrons_per_atom": 2.3, "centre_eV": null, "lower_mark_eV": null, "upper_mark_eV": -2.8}, "S 3p": {"electrons_per_atom": 4.7, "centre_eV": -1.96, "lower_mark_eV": -4.7, "upper_mark_eV": -0.5}}, "shares_within_0.3_eV_of_the_valence_band_top_percent": {"S 3p": 91, "Ac 5f": 2, "B 2p": 2, "Ba 5d": 2, "Ac 6d": 1, "the rest": 3}, "shares_within_0.3_eV_of_the_conduction_band_bottom_percent": {"Ac 6d": 41, "Ba 5d": 33, "S 3p": 8, "Ac 5f": 4, "B 2p": 1, "the rest": 13}, "shares_of_the_highest_filled_state_percent": {"S 3p": 91, "B 2p": 3, "Ba 5d": 2, "Ac 5f": 2, "Ac 6d": 1, "the rest": 2}, "shares_of_the_lowest_empty_state_percent": {"Ac 6d": 45, "Ba 5d": 35, "S 3p": 6, "Ac 5f": 2, "the rest": 12}}, "ground_state": {"method": "r²SCAN", "program": "our DFT code", "energy_above_hull_meV_per_atom": 9, "magnetic_order": "none"}, "notes_on_the_results": {"notes": ["Part of Ac 6d lies far down, among the s bands, which pull its lower mark down to −12.6 eV, and can pull its centre too, which comes out at −3.92 eV, so neither is given as a value.", "Part of B 2p lies far down, among the s bands, which pull its lower mark down to −12.5 eV, and can pull its centre too, which comes out at −6.36 eV, so neither is given as a value.", "The highest energy at which Ba 5p holds most of the states is −12.06 eV, and the next band begins 0.05 eV above that."]}, "run_times": {"this_property": ["Our DFT code, r²SCAN single point with density of states, 2 runs (14 atoms, 60 k-points, 630-point k-mesh for the density of states): 73 to 93 s each on 16 vCPUs (Intel Xeon).", "Of these, the runs added for the analysis of the shells (methods run: r²SCAN) used 25 vCPU-minutes.", "Of these, the runs added for the analysis of the band edges (methods run: r²SCAN) used 19 vCPU-minutes.", "A calculation may also rest on runs that weren't added for it."]}}